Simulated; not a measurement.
{"formula": "V5S8", "space_group": "C2/m", "property": "effective masses", "method": {"name": "r²SCAN without spin–orbit coupling or phonons, as the bare bands' conductivity masses, averaged over each edge's carriers at 300 K", "program": "The DFT code and BoltzTraP2 26.3.1", "known_error": "We have no test on magnets or on bands as narrow as its electrons', whose masses depend strongly on the functional, and whose real carriers often hop as small polarons."}, "notes": ["A carrier's mass is the harmonic mean over directions.", "The distance to the next band is the least at one k-point, among the states within 0.1 eV of the edge.", "The masses are averaged over magnetic domains.", "The moments are held in their order, which a real crystal may have lost at 300 K. Another order, even of nearly the same energy, can halve or double a heavy mass.", "The remaining notes are on the crystal's structure and ground state.", "r²SCAN can choose the wrong magnetic order, or give one to a crystal that really has none."], "caution": "Some of these results are doubtful; see the notes after them.", "values": {"electron_mass_mₑ": 7.2, "electron_masses_by_direction_mₑ": {"at 10° from the normal to the ab plane": 5.5, "along b": 7.0, "at 10° from a": 11}, "electron_density_of_states_mass_mₑ": 7.2, "effective_density_of_conduction_states_at_300_K_per_cm3": 4.9e+20, "distance_to_the_next_conduction_band_of_its_spin_eV": 0.0, "hole_mass_mₑ": 1.2, "hole_masses_by_direction_mₑ": {"at 20° from the normal to the bc plane": 0.69, "along b": 1.5, "at 20° from c": 2.4}, "hole_density_of_states_mass_mₑ": 1.8, "effective_density_of_valence_states_at_300_K_per_cm3": 6.1e+19, "distance_to_the_next_valence_band_of_its_spin_eV": 0.33}, "structure": {"cell": {"a": 11.388, "b": 6.846, "c": 8.058, "beta": 134.02}, "sites": [["V", "2a", 0, 0, 0], ["V", "4h", 0, 0.2804, 0.5], ["V", "4i", 0.2778, 0, 0.0352], ["S", "4i", 0.0141, 0, 0.3186], ["S", "4i", 0.4435, 0, 0.6577], ["S", "8j", 0.21, 0.2457, 0.1675]], "relaxed_in": "r²SCAN", "starting_structure": "a calculated one from the Materials Project"}, "ground_state": {"method": "r²SCAN", "program": "dft", "energy_above_hull_meV_per_atom": 0, "magnetic_order": "antiferromagnetic"}, "notes_on_the_results": {"notes": ["The gap of these bands, 0.16 eV, is well under HSE06's, 1.07, but HSE06 can overstate the gaps of such compounds, so either may be the nearer.", "The real crystal may be a metal, without these band edges.", "The magnetic cell is twice as large as the crystal's primitive cell. That folds the bands, so the next band can be the same one, brought from another wavevector.", "The remaining notes are on the crystal's structure and ground state.", "Only estimates put some other structures of this formula higher, so one may still be lower. They rest partly on a stored DFT result in the DFT code's r²SCAN+rVV10, shifted by a fit to the scale of the DFT code's r²SCAN, and partly on a structure that a learned potential relaxed, and DFT didn't.", "In its magnetic order, a distortion strains the crystal by up to 0.9% and shifts atoms by up to 0.07 Å, which is averaged out in the structure that is given.", "Calculated moments can open a gap as narrow as this crystal's in one that is really a metal, as r²SCAN's do in TaSe₂, though a real gap may also be wider."]}, "run_times": {"this_property": ["r²SCAN single point with band energies, 6 runs (26 atoms, 90 k-points, spin-polarised): from 43 s (bands at 2 k-points) to 3.5 min (bands at 320 k-points) on 16 vCPUs, summing to 14 min.", "BoltzTraP2, band interpolation and Boltzmann transport (26 atoms, 18 bands, 546 irreducible k-points): 12 s on 4 vCPUs (AMD EPYC).", "Together these used 3.6 vCPU-hours."]}}